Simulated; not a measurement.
{"formula": "Sn2TeSe3", "space_group": "Pm", "property": "phonon spectrum", "method": {"name": "harmonic phonons by finite displacements in r²SCAN+rVV10", "program": "The DFT code for the forces and phonopy 4.13 for the interpolation, with our own scripts for the force constants and sums", "known_error": "In our tests of r²SCAN on insulators without moments, the highest optical frequency at Γ, without any longitudinal shift, was typically 1.3% from the measured one (91 crystals) and the entropy at 298 K 1.2% (62), with nine in ten within about 6 and 4%, but one soft polar mode was 30% too low."}, "notes": ["The force constants are from frozen waves at 8 distinct wavevectors, on a superlattice that is at least 7 Å across. The softest waves were calculated again with more k-points.", "The band gap in r²SCAN+rVV10 is too small for Born charges, so the LO–TO splitting is left out near Γ, and the top of each band of modes may be too low. So may the highest frequency, and any gap between the bands may be too wide or not be real.", "The sums over the modes are given whether or not the crystal survives to each temperature, and leave out anharmonicity and thermal expansion.", "An instability between the calculated wavevectors could be missed, as could a weak one to a uniform strain.", "The Debye temperature is that of a Debye spectrum with the same mean frequency, and can lie far from the usual one, which rests on the sound waves.", "A negative frequency is an imaginary one.", "Wavevectors q are in the reciprocal axes of the conventional cell.", "The values leave out spin–orbit coupling."], "caution": "Some of these results are doubtful; see the notes after them.", "structure": {"cell": {"a": 6.366, "b": 3.909, "c": 6.744, "beta": 90.17}, "sites": [["Sn", "1a", 0, 0, 0], ["Sn", "1b", 0.0086, 0.5, 0.5063], ["Te", "1a", 0.7233, 0, 0.3393], ["Se", "1a", 0.2522, 0, 0.6741], ["Se", "1b", 0.2475, 0.5, 0.1677], ["Se", "1b", 0.7596, 0.5, 0.832]], "relaxed_in": "r²SCAN+rVV10", "starting_structure": "a calculated one from the Open Quantum Materials Database"}, "values": {"has_imaginary_modes": false, "highest_frequency_cm-1": 241, "optical_frequencies_at_gamma_cm-1": [58, 67, 90, 108, 113, 117, 135, 136, 142, 149, 159, 165, 176, 210, 234], "frequencies_at_zone_boundary_cm-1": {"q = (1/2, 0, 0)": [22, 22, 34, 55, 64, 96, 98, 113, 116, 136, 141, 144, 145, 161, 167, 175, 207, 241], "q = (1/2, 0, 1/2)": [32, 36, 49, 57, 86, 89, 95, 116, 133, 140, 144, 145, 158, 159, 174, 182, 203, 203], "q = (0, 0, 1/2)": [32, 37, 47, 52, 87, 90, 96, 110, 134, 140, 144, 145, 160, 164, 177, 185, 205, 209], "q = (1/2, 1/2, 0)": [49, 53, 90, 94, 96, 109, 116, 127, 129, 141, 144, 152, 155, 156, 176, 183, 190, 190], "q = (0, 1/2, 0)": [51, 52, 88, 93, 95, 110, 117, 127, 133, 142, 147, 153, 154, 158, 173, 180, 189, 190], "q = (1/2, 1/2, 1/2)": [55, 55, 62, 67, 102, 108, 113, 123, 133, 134, 143, 148, 162, 164, 165, 169, 207, 209], "q = (0, 1/2, 1/2)": [57, 60, 64, 69, 86, 100, 107, 121, 136, 141, 146, 150, 161, 162, 165, 168, 210, 211]}, "dispersion_cm-1": {"(ζ, 0, 0)": {"ζ = 0": [0, 0, 0, 58, 67, 90, 108, 113, 117, 135, 136, 142, 149, 159, 165, 176, 210, 234], "ζ = 1/8*": [8, 8, 13, 58, 66, 92, 106, 112, 117, 136, 137, 142, 148, 159, 166, 176, 209, 235], "ζ = 1/4*": [15, 15, 24, 57, 65, 96, 103, 110, 116, 137, 139, 142, 147, 160, 166, 175, 208, 238], "ζ = 3/8*": [20, 20, 31, 56, 64, 96, 99, 112, 116, 136, 140, 144, 146, 161, 166, 175, 207, 240], "ζ = 1/2": [22, 22, 34, 55, 64, 96, 98, 113, 116, 136, 141, 144, 145, 161, 167, 175, 207, 241]}, "(0, ζ, 0)": {"ζ = 0": [0, 0, 0, 58, 67, 90, 108, 113, 117, 135, 136, 142, 149, 159, 165, 176, 210, 234], "ζ = 1/8*": [13, 22, 38, 51, 81, 101, 109, 116, 117, 136, 138, 142, 153, 160, 165, 176, 205, 227], "ζ = 1/4*": [29, 42, 45, 73, 100, 109, 116, 118, 124, 135, 143, 147, 157, 158, 167, 180, 195, 209], "ζ = 3/8*": [44, 47, 69, 91, 102, 109, 118, 125, 135, 142, 145, 147, 152, 163, 173, 184, 188, 191], "ζ = 1/2": [51, 52, 88, 93, 95, 110, 117, 127, 133, 142, 147, 153, 154, 158, 173, 180, 189, 190]}, "(0, 0, ζ)": {"ζ = 0": [0, 0, 0, 58, 67, 90, 108, 113, 117, 135, 136, 142, 149, 159, 165, 176, 210, 234], "ζ = 1/8*": [-6, 14, 27, 57, 66, 91, 110, 113, 117, 136, 140, 143, 148, 160, 166, 176, 211, 230], "ζ = 1/4*": [4, 28, 51, 55, 63, 93, 108, 112, 122, 137, 144, 147, 152, 162, 167, 178, 212, 221], "ζ = 3/8*": [20, 39, 46, 57, 73, 95, 100, 111, 130, 139, 145, 145, 158, 164, 171, 185, 208, 212], "ζ = 1/2": [32, 37, 47, 52, 87, 90, 96, 110, 134, 140, 144, 145, 160, 164, 177, 185, 205, 209]}}, "density_of_states": {"bin_width_cm-1": 20, "percent_of_modes": [1, 5, 10, 5, 7, 15, 12, 17, 14, 6, 6, 1, 0]}, "mean_frequency_cm-1": 125, "mean_frequency_by_element_cm-1": {"Sn": 123, "Te": 104, "Se": 134}, "debye_temperature_of_the_mean_frequency_K": 240, "widest_gap_cm-1": 0, "zero_point_energy_meV_per_atom": 23.3, "vibrational_free_energy_meV_per_atom": {"50 K": 22, "100 K": 16, "200 K": -10, "298 K": -47, "600 K": -205, "1000 K": -474}, "vibrational_entropy_J_per_K_mol_atoms": {"50 K": 6.5, "100 K": 16.7, "200 K": 31.5, "298 K": 41.0, "600 K": 58.1, "1000 K": 70.7}, "isochoric_heat_capacity_J_per_K_mol_atoms": {"50 K": 10.4, "100 K": 18.8, "200 K": 23.1, "298 K": 24.1, "600 K": 24.7, "1000 K": 24.9}, "isochoric_specific_heat_at_298_K_J_per_g_K": 0.24, "mean_on_site_force_constant_N_per_m": {"Sn": 130, "Te": 95, "Se": 93}, "rms_displacement_along_one_axis_at_298_K_Å": null, "rms_displacement_along_one_axis_at_0_K_Å": null, "rms_displacement_by_axis_at_298_K_Å": null}, "ground_state": {"method": "r²SCAN+rVV10", "program": "dft", "energy_above_hull_meV_per_atom": 31, "magnetic_order": "none"}, "notes_on_the_results": {"notes": ["With so small a gap the electrons are smeared by 0.15 eV, as a metal's are, which can put some of them across it.", "No mode is imaginary at the wavevectors that were calculated. Between them the interpolation dips to 7i cm⁻¹ in a few modes, which is probably its own error. Calculated directly at q = (0, 0, 1/6), where it gave 7i, the lowest mode is 10 cm⁻¹.", "The zone's boundary is listed only where a wave doubles the cell. The softest mode there has 44% of its kinetic energy on Sn, 37% on Se and 19% on Te, and moves the atoms mostly along b.", "The spectrum has no gap wider than 6 cm⁻¹.", "The displacements are unsettled and may be far off, and the sums at 50 to 200 K are less sure than the rest, since they rest on the longest waves, which the interpolation makes too soft.", "The dispersion's lines are in the reciprocal axes of the conventional cell, and run from Γ up to the wave that doubles the primitive cell. A point with * is interpolated, which is least sure for the lowest branches, and can make a real mode imaginary. On a superlattice under 10 Å across, a low mode with * can be off by half or more, as one was in our test of HfVGe. Here the interpolation may well make the lowest modes too soft. Without the LO–TO splitting, its longitudinal modes may be too low at ζ = 0, and any interpolated point is less sure.", "The remaining notes are on the crystal's structure and ground state.", "In r²SCAN+rVV10, a gap as narrow as this crystal's is often half the real one, or less."]}, "run_times": {"this_property": ["r²SCAN+rVV10 single point, 123 runs: from 10 s (6 atoms, 512 k-points) to 1.8 min (36 atoms, 96 k-points) on 16 vCPUs (AMD EPYC), summing to 78 min.", "phonopy, phonon spectrum and thermal properties from given force constants (6 atoms): 1 s on 4 vCPUs (AMD EPYC).", "phonopy, phonon density of states from given force constants (6 atoms): 2 s on 4 vCPUs (AMD EPYC).", "phonopy, phonon dispersion from given force constants (6 atoms): 2 s on 4 vCPUs (AMD EPYC).", "Together these used 21 vCPU-hours."]}}